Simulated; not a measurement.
{"material": "amorphous Hf₄₃Si₂₆Al₂₅Zr₆ oxide", "family": "amorphous high-κ oxides", "design": {"base": "Hf", "second": "Zr", "second_percent": 6, "third": "Al", "third_percent": 25, "fourth": "Si", "fourth_percent": 26, "nitrogen": 0}, "nominal_atomic_percent": {"Al": 8.7, "Hf": 14.96, "O": 65.22, "Si": 9.04, "Zr": 2.09}, "method": "One cell of this glass, which learned potentials quenched from the melt and DFT then relaxed. One cell's values scatter about the glass's. Springs kept the hot anions from pairing. So fast a quench leaves more disorder than a real glass has, and the composition may really crystallise or unmix. VASP then calculated the cells in r²SCAN+rVV10 at one k-point, without spin. A cell counts as relaxed if no force is over 0.15 eV/Å. A learned potential proposes how the ions follow a strain or a field, and directions in which it slides are pinned. That can leave one cell's modulus a fifth too high. The moduli are Voigt's averages, an upper bound. Neighbours are counted within 1.32 times the cation's usual distance to its three nearest anions, and their means are over the cations. The mean bond length averages each kind of bond's median. The formation energy is from the elements' crystals and molecules, whose runs had their own cutoff and k-meshes, with no correction. The electrons' responses are plain r²SCAN's. The spectrum is of independent electrons on a finer mesh, with the empty bands raised by HSE06's shift. Tauc's line is fitted where α is 30,000 to 200,000 per cm, and no gap is given where it ends well below the cells' lowest transitions. The index is at 633 nm, from ε∞ in a finite field, with that spectrum's dispersion.", "check_against_measurements": {"summary": "Against measurements on dense films and bulk glasses of oxides and oxynitrides, this method's mean error, and its root-mean-square error in a change, were: density 1% low and 5% (45 cases); Young's modulus 18% low and 21% (29 cases); index 1% high and 3% (34 cases); dielectric constant κ 3% low and 37% (76 cases); Tauc gap 13% low and 23% (31 cases, and 1 with no value). Over amorphous materials of all sorts, they were 1% high and 2% for 50 bond lengths, and 1% high and 13% for 53 coordination numbers. No formation energy or thermal conductivity was compared.", "properties": {"density": {"bar": "met", "least_change_taken_as_resolved": "12%"}, "Young's modulus": {"bar": "missed, with an error in a change of 21% (23% among films), against a bar of 11% and 64% for predicting no change", "least_change_taken_as_resolved": "26%"}, "refractive index": {"bar": "missed, with an error in a change of 4.1% among films, against a bar of 3.5% and 19% for predicting no change", "least_change_taken_as_resolved": "7%"}, "dielectric constant κ": {"bar": "missed, with an error in a change of 37% (45% among films), against a bar of 15% and 90% for predicting no change", "least_change_taken_as_resolved": "57%"}, "Tauc gap": {"bar": "missed, with an error in a change of 23%, against a bar of 9% and 39% for predicting no change", "least_change_taken_as_resolved": "26%"}, "mean bond length": {"bar": "missed, with an error in a change of 2.7% among films, against a bar of 2% and 22% for predicting no change", "least_change_taken_as_resolved": "4%"}, "mean coordination number": {"bar": "missed, with an error in a change of 13% (15% among films), against a bar of 10% and 69% for predicting no change", "least_change_taken_as_resolved": "17%"}}}, "atoms_in_the_cell": {"Al": 10, "Hf": 15, "O": 67, "Si": 9, "Zr": 2}, "density_g_per_cm3": 6.055, "youngs_modulus_gpa": 127.55, "mean_coordination": 5.25, "mean_bond_length_angstrom": 1.954, "formation_energy_ev_per_atom": -3.4, "bulk_modulus_gpa": 94.617, "shear_modulus_gpa": 50.007, "failures": [], "structure_from_the_learned_potential": {"cubic_cell_side_angstrom": 10.726, "positions_angstrom": {"Al": [[0.251, 9.436, 5.473], [1.696, 6.38, 5.119], [2.525, 0.55, 5.983], [3.188, 0.554, 8.728], [10.418, 1.211, 4.064], [10.664, 7.217, 8.644], [5.724, 9.577, 1.848], [0.401, 6.019, 0.222], [8.92, 9.85, 2.993], [6.862, 0.992, 8.311]], "Hf": [[4.345, 5.492, 2.756], [4.839, 5.453, 9.955], [8.503, 8.591, 0.256], [2.752, 8.423, 7.26], [3.429, 2.672, 0.28], [5.603, 8.783, 9.156], [3.452, 8.647, 3.667], [4.611, 3.065, 7.829], [5.001, 1.408, 3.413], [10.385, 4.082, 5.076], [2.675, 8.395, 0.053], [4.982, 6.139, 6.142], [7.804, 1.804, 5.486], [8.749, 7.363, 5.576], [7.588, 5.719, 8.262]], "O": [[6.299, 0.636, 1.83], [2.131, 10.349, 7.514], [7.108, 4.656, 2.404], [4.37, 4.545, 0.979], [3.478, 9.785, 5.501], [3.571, 4.067, 9.311], [10.184, 9.366, 7.065], [8.976, 4.439, 9.253], [1.744, 4.178, 4.959], [2.868, 6.525, 3.677], [8.063, 2.535, 1.162], [1.864, 6.731, 0.753], [10.006, 7.287, 10.293], [4.52, 1.688, 9.429], [5.467, 5.152, 7.956], [3.29, 1.672, 7.235], [8.374, 0.657, 7.35], [3.928, 1.556, 1.77], [8.032, 6.713, 1.161], [7.114, 6.207, 6.391], [5.68, 5.213, 4.392], [9.653, 8.896, 4.451], [1.275, 9.712, 0.59], [10.622, 0.116, 2.692], [10.428, 0.432, 9.062], [6.101, 0.693, 5.273], [6.947, 7.236, 9.242], [8.565, 10.54, 1.14], [4.1, 3.981, 6.047], [6.69, 4.714, 10.108], [9.918, 8.644, 1.85], [2.945, 6.399, 6.444], [7.464, 8.801, 5.918], [10.688, 2.864, 3.132], [5.875, 10.32, 7.841], [1.44, 8.139, 5.68], [6.471, 2.726, 4.011], [2.089, 1.295, 9.988], [7.339, 8.799, 2.617], [9.881, 2.164, 5.498], [4.818, 8.009, 7.324], [1.592, 8.972, 3.114], [10.603, 1.965, 0.575], [7.203, 1.075, 9.973], [10.337, 4.341, 6.997], [10.644, 6.102, 4.922], [5.668, 6.897, 2.255], [3.216, 1.733, 4.722], [1.552, 7.932, 8.781], [6.509, 2.457, 7.354], [4.268, 7.308, 9.937], [1.844, 3.505, 1.192], [8.251, 4.03, 4.924], [3.706, 9.666, 9.387], [0.59, 5.509, 9.185], [8.59, 9.384, 9.136], [9.332, 6.789, 7.562], [3.91, 3.647, 3.442], [6.397, 9.137, 0.243], [4.952, 7.737, 4.82], [0.455, 2.905, 8.955], [0.923, 0.313, 5.131], [7.964, 6.583, 3.883], [10.281, 4.636, 1.097], [8.615, 0.63, 4.03], [3.961, 8.852, 1.622], [4.997, 10.045, 3.488]], "Si": [[0.332, 3.185, 1.559], [7.255, 7.11, 2.549], [0.484, 1.568, 9.849], [3.163, 3.382, 4.848], [7.541, 1.04, 0.803], [9.408, 10.323, 8.106], [6.967, 4.301, 3.957], [0.566, 9.534, 2.01], [10.456, 4.26, 8.572]], "Zr": [[5.693, 9.514, 5.792], [8.127, 4.436, 0.698]]}}, "structure_relaxed_by_dft": {"cubic_cell_side_angstrom": 10.69, "positions_angstrom": {"Al": [[0.234, 9.395, 5.48], [1.683, 6.359, 5.106], [2.502, 0.547, 5.961], [3.186, 0.553, 8.682], [10.367, 1.206, 4.063], [10.639, 7.185, 8.616], [5.701, 9.572, 1.841], [0.436, 5.992, 0.231], [8.885, 9.818, 2.997], [6.829, 1.028, 8.298]], "Hf": [[4.313, 5.455, 2.713], [4.843, 5.449, 9.899], [8.483, 8.559, 0.274], [2.762, 8.394, 7.245], [3.439, 2.664, 0.262], [5.628, 8.759, 9.116], [3.468, 8.617, 3.645], [4.588, 3.073, 7.79], [4.992, 1.427, 3.399], [10.352, 4.069, 5.032], [2.676, 8.381, 0.039], [4.968, 6.126, 6.107], [7.763, 1.833, 5.475], [8.718, 7.315, 5.566], [7.565, 5.65, 8.225]], "O": [[6.297, 0.658, 1.835], [2.108, 10.312, 7.492], [7.018, 4.653, 2.359], [4.384, 4.504, 0.944], [3.458, 9.741, 5.488], [3.552, 4.061, 9.264], [10.127, 9.305, 7.069], [8.968, 4.412, 9.232], [1.74, 4.182, 4.928], [2.869, 6.492, 3.682], [8.086, 2.544, 1.212], [1.907, 6.693, 0.769], [9.993, 7.259, 10.268], [4.534, 1.68, 9.371], [5.441, 5.124, 7.913], [3.268, 1.671, 7.2], [8.338, 0.666, 7.339], [3.918, 1.529, 1.746], [7.978, 6.69, 1.148], [7.091, 6.168, 6.36], [5.634, 5.211, 4.362], [9.607, 8.857, 4.448], [1.261, 9.678, 0.59], [10.589, 0.11, 2.698], [10.371, 0.365, 9.077], [6.068, 0.726, 5.258], [6.887, 7.146, 9.218], [8.55, 10.503, 1.141], [4.085, 3.964, 6.008], [6.669, 4.634, 10.045], [9.884, 8.595, 1.861], [2.937, 6.382, 6.432], [7.444, 8.772, 5.922], [10.657, 2.85, 3.126], [5.847, 10.323, 7.813], [1.409, 8.097, 5.699], [6.454, 2.747, 3.993], [2.093, 1.285, 9.941], [7.311, 8.777, 2.611], [9.838, 2.17, 5.493], [4.825, 7.981, 7.298], [1.594, 8.928, 3.124], [10.574, 1.949, 0.572], [7.212, 1.125, 9.951], [10.306, 4.344, 6.96], [10.589, 6.094, 4.901], [5.604, 6.9, 2.244], [3.18, 1.715, 4.693], [1.557, 7.907, 8.772], [6.512, 2.494, 7.323], [4.27, 7.305, 9.903], [1.855, 3.487, 1.192], [8.232, 4.05, 4.891], [3.712, 9.631, 9.331], [0.613, 5.476, 9.161], [8.458, 9.335, 9.094], [9.295, 6.75, 7.553], [3.907, 3.61, 3.41], [6.379, 9.114, 0.251], [4.958, 7.729, 4.802], [0.434, 2.844, 8.886], [0.894, 0.306, 5.134], [7.906, 6.536, 3.867], [10.259, 4.624, 1.099], [8.573, 0.626, 4.026], [3.952, 8.865, 1.606], [4.991, 10.025, 3.488]], "Si": [[0.336, 3.169, 1.553], [7.198, 7.092, 2.54], [0.483, 1.527, 9.813], [3.144, 3.362, 4.816], [7.546, 1.062, 0.82], [9.335, 10.27, 8.094], [6.943, 4.329, 3.928], [0.569, 9.492, 2.02], [10.443, 4.23, 8.532]], "Zr": [[5.681, 9.501, 5.776], [8.105, 4.436, 0.684]]}}, "run_times": ["melt and quench on the learned potential PET-MAD-S 1.6 (with VASP's single points, to correct its pressure), 6 runs (98 to 103 atoms): 3,108 to 5,863 s each on 4 vCPUs (AMD EPYC, Intel Xeon).", "r²SCAN+rVV10 relaxation in VASP, 6 runs (98 to 103 atoms): 214 to 375 s each on 16 vCPUs (AMD EPYC, Intel Xeon).", "r²SCAN response to a field in VASP, 4 runs (98 to 103 atoms): 793 to 1,730 s each on 16 vCPUs (AMD EPYC, Intel Xeon).", "r²SCAN+rVV10 force constants in VASP, 4 runs (98 to 103 atoms): 403 to 658 s each on 16 vCPUs (AMD EPYC, Intel Xeon).", "r²SCAN+rVV10 elastic constants in VASP, 6 runs (98 to 103 atoms): 822 to 1,163 s each on 16 vCPUs (AMD EPYC, Intel Xeon).", "HSE06 levels in VASP, 4 runs (98 to 103 atoms): 103 to 247 s each on 16 vCPUs (Intel Xeon).", "r²SCAN optical spectrum in VASP, 4 runs (98 to 103 atoms): 477 to 585 s each on 16 vCPUs (Intel Xeon)."]}